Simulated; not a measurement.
{"series": "Guests in place of Al at 0.0 and 4.7 Å in θ-CuAl₂(001)", "what_changes": "the guest", "about": "These values are gathered from the members' own records, and the series may have further members that aren't given here. A pair of members is compared in the methods that have both. The methods disagree on it if two put it in opposite orders, each by more than any stated margin, and it's otherwise too close to tell if one is within that margin. Signs are counted likewise. A percentage is null where the mean size is within the margin. Agreement between methods doesn't show that they're right.", "quantities": [{"quantity": "the formation energy at the inner site, in eV", "methods_and_checks": ["Plane-wave PAW DFT in VASP 6.6.1, with its usual datasets at 450 eV. rev-vdW-DF2 made the structures, from the proposals of the learned potential PET-MAD. RPBE, BEEF-vdW and r²SCAN+rVV10 are single points on those, with all lengths scaled to each one's own lattice. The face is an ideal one, in a small cell with no other defect, and energies are electronic unless they say otherwise. The outer site is that element's outermost, and the inner one the deepest that was calculated on the same sublattice, each with its depth under the face's outermost atoms. B, C, N, O, P, S, the halogens, Ga, As, In and Sb are counted from their hydrides less H2, H from H2, Mn from its free atom, and the rest from their solids. Our check against measurements, mostly quoted ones, had only lone atoms in pure metals, with no halogen and only two on a lattice site. It added the interstitials' zero-point energies. For the deepest H's energy against the enthalpy of solution in the bulk, in 14 cases (H), rev-vdW-DF2 was off by a mean 0.11 eV (24% of their mean size), and by 21% in the changes between them, which met our mark. The first figure is 42% in RPBE, 52% in BEEF-vdW and 23% in r²SCAN+rVV10. For the face's state against the deepest, beside the enthalpy of segregation, in 15 cases (C, S, Si and H), rev-vdW-DF2 was off by a mean 0.29 eV (23% of their mean size), and by 56% in the changes between them, which missed our mark. The first figure is 25% in RPBE, 25% in BEEF-vdW and 30% in r²SCAN+rVV10. Those on a lattice site were off by 0.70 eV (50%) and 0.75 eV (79%), against measurements that we had marked beforehand as weak."], "members": [{"member": "H", "note": "At 0.0 Å the guest lies 2.2 Å off the site, at the side of the vacancy, whose own cost these energies include. At 4.7 Å the guest lies 1.7 Å off the site, at the side of the vacancy, whose own cost these energies include. The state at 0.0 Å isn't the lowest that was found. A structure with the guest over 2.4 Å from the site lies 0.09 eV lower, in rev-vdW-DF2 on the structures' mesh, and such structures weren't sought for themselves.", "rev-vdW-DF2": 1.33, "RPBE": 1.41, "BEEF-vdW": 1.47, "r²SCAN+rVV10": 1.43}, {"member": "B", "note": "At 0.0 Å the guest lies 0.9 Å off the site, beside or over the vacancy, rather than in it. At 4.7 Å the guest lies 1.2 Å off the site, beside or over the vacancy, rather than in it. The state at 2.3 Å isn't the lowest that was found. A structure with one of the film's atoms moved by over 1.5 Å lies 0.54 eV lower, in rev-vdW-DF2 on the structures' mesh, and such structures weren't sought for themselves. The state at 4.7 Å may be a magnet, as its test with spin gave no usable energy."}, {"member": "C", "note": "At 0.0 Å the guest lies 2.1 Å off the site, beside or over the vacancy, rather than in it. At 4.7 Å the guest lies 1.4 Å off the site, beside or over the vacancy, rather than in it. The state at 2.3 Å has a whole plane of the film shifted sideways by 0.3 Å, so its energy may depend on the slab's size. The state at 2.3 Å isn't the lowest that was found. A structure with one of the film's atoms moved by over 1.5 Å lies 0.66 eV lower, in rev-vdW-DF2 on the structures' mesh, and such structures weren't sought for themselves.", "rev-vdW-DF2": 3.5, "RPBE": 3.9, "BEEF-vdW": 3.63, "r²SCAN+rVV10": 3.76}, {"member": "N", "note": "At 0.0 Å the guest lies 1.7 Å off the site, beside or over the vacancy, rather than in it. At 4.7 Å the guest lies 1.7 Å off the site, beside or over the vacancy, rather than in it. The state at 2.3 Å isn't the lowest that was found. A structure with one of the film's atoms moved by over 1.5 Å lies 0.61 eV lower, in rev-vdW-DF2 on the structures' mesh, and such structures weren't sought for themselves. The state at 4.7 Å isn't the lowest that was found. A structure with one of the film's atoms moved by over 1.5 Å lies 0.09 eV lower, in rev-vdW-DF2 on the structures' mesh, and such structures weren't sought for themselves."}, {"member": "O", "note": "At 0.0 Å the guest lies 1.9 Å off the site, beside or over the vacancy, rather than in it. At 4.7 Å the guest lies 1.9 Å off the site, beside or over the vacancy, rather than in it. The state at 0.0 Å isn't the lowest that was found. A structure with the guest over 2.4 Å from the site lies 0.52 eV lower, in rev-vdW-DF2 on the structures' mesh, and such structures weren't sought for themselves. The state at 2.3 Å isn't the lowest that was found. A structure with the guest over 2.4 Å from the site lies 0.29 eV lower, in rev-vdW-DF2 on the structures' mesh, and such structures weren't sought for themselves.", "rev-vdW-DF2": -0.6}, {"member": "F", "note": "At 0.0 Å the guest lies 2.4 Å off the site, beside or over the vacancy, rather than in it. At 4.7 Å the guest lies 2.0 Å off the site, beside or over the vacancy, rather than in it. The state at 0.0 Å isn't the lowest that was found. A structure with the guest over 2.4 Å from the site lies 0.04 eV lower, in rev-vdW-DF2 on the structures' mesh, and such structures weren't sought for themselves."}, {"member": "Mg", "note": "The state at 0.0 Å may be a magnet, as its test with spin gave no usable energy.", "rev-vdW-DF2": 0.04, "RPBE": 0.05, "BEEF-vdW": 0.05, "r²SCAN+rVV10": 0.1}, {"member": "Si"}, {"member": "P", "RPBE": 0.8}, {"member": "S", "note": "At 4.7 Å the guest lies 1.0 Å off the site, beside or over the vacancy, rather than in it. The state at 0.0 Å isn't the lowest that was found. A structure with the guest over 2.4 Å from the site lies 0.71 eV lower, in rev-vdW-DF2 on the structures' mesh, and such structures weren't sought for themselves. The state at 2.3 Å isn't the lowest that was found. A structure with the guest over 2.4 Å from the site lies 1.25 eV lower, in rev-vdW-DF2 on the structures' mesh, and such structures weren't sought for themselves."}, {"member": "Cl", "note": "The state at 2.3 Å isn't the lowest that was found. A structure with one of the film's atoms moved by over 1.5 Å lies 3.09 eV lower, in rev-vdW-DF2 on the structures' mesh, and such structures weren't sought for themselves.", "rev-vdW-DF2": 1.6, "RPBE": 2.21, "BEEF-vdW": 1.86, "r²SCAN+rVV10": 2.06}, {"member": "Sc", "note": "The state at 0.0 Å may be a magnet, as its test with spin gave no usable energy."}, {"member": "Ti", "rev-vdW-DF2": -0.3}, {"member": "Ni", "rev-vdW-DF2": -0.03, "RPBE": -0.07, "BEEF-vdW": -0.1, "r²SCAN+rVV10": 0.02}, {"member": "Cu", "rev-vdW-DF2": 0.3}, {"member": "Zn", "note": "The state at 2.3 Å may be a magnet, as its test with spin gave no usable energy."}, {"member": "Ga", "note": "The state at 0.0 Å may be a magnet, as its test with spin gave no usable energy.", "rev-vdW-DF2": -1.3, "RPBE": -0.97, "BEEF-vdW": -1.15, "r²SCAN+rVV10": -1.31}, {"member": "Ge", "note": "The state at 4.7 Å wasn't fully relaxed, and has a force of 0.04 eV/Å. The state at 4.7 Å may be a magnet, as its test with spin gave no usable energy.", "RPBE": 0.5, "r²SCAN+rVV10": 0.6}, {"member": "As", "note": "The state at 2.3 Å isn't the lowest that was found. A structure with the guest over 2.4 Å from the site lies 0.16 eV lower, in rev-vdW-DF2 on the structures' mesh, and such structures weren't sought for themselves.", "RPBE": 0.22, "r²SCAN+rVV10": 0.04}, {"member": "Br", "note": "The state at 2.3 Å isn't the lowest that was found. A structure with one of the film's atoms moved by over 1.5 Å lies 3.51 eV lower, in rev-vdW-DF2 on the structures' mesh, and such structures weren't sought for themselves.", "rev-vdW-DF2": 1.8, "RPBE": 2.45, "BEEF-vdW": 2.12, "r²SCAN+rVV10": 2.43}, {"member": "Zr"}, {"member": "Nb", "note": "At 0.0 Å the guest lies 1.0 Å off the site, beside or over the vacancy, rather than in it."}, {"member": "Mo", "note": "At 0.0 Å the guest lies 1.0 Å off the site, beside or over the vacancy, rather than in it. The state at 0.0 Å may be a magnet, as its test with spin gave no usable energy."}, {"member": "Ru", "note": "At 0.0 Å the guest lies 0.9 Å off the site, beside or over the vacancy, rather than in it. The state at 0.0 Å may be a magnet, as its test with spin gave no usable energy.", "rev-vdW-DF2": -0.09}, {"member": "Rh", "note": "At 0.0 Å the guest lies 1.0 Å off the site, beside or over the vacancy, rather than in it."}, {"member": "Pd", "note": "At 0.0 Å the guest lies 0.9 Å off the site, beside or over the vacancy, rather than in it.", "rev-vdW-DF2": -0.8, "BEEF-vdW": -0.8}, {"member": "Ag"}, {"member": "In", "rev-vdW-DF2": -1.45, "RPBE": -1.0, "BEEF-vdW": -1.27, "r²SCAN+rVV10": -1.34}, {"member": "Sn", "BEEF-vdW": 0.8, "r²SCAN+rVV10": 0.9}, {"member": "Sb", "RPBE": -0.07}, {"member": "I", "note": "The state at 4.7 Å may be a magnet, as its test with spin gave no usable energy.", "rev-vdW-DF2": 2.13, "RPBE": 2.79, "BEEF-vdW": 2.48, "r²SCAN+rVV10": 2.84}, {"member": "Hf", "note": "The state at 0.0 Å may be a magnet, as its test with spin gave no usable energy.", "r²SCAN+rVV10": -0.4}, {"member": "Ta"}, {"member": "W", "rev-vdW-DF2": 1.24, "RPBE": 1.22, "BEEF-vdW": 1.19, "r²SCAN+rVV10": 1.19}, {"member": "Ir", "note": "At 0.0 Å the guest lies 0.9 Å off the site, beside or over the vacancy, rather than in it. The state at 0.0 Å may be a magnet, as its test with spin gave no usable energy.", "RPBE": -0.6}, {"member": "Pt", "note": "At 0.0 Å the guest lies 0.9 Å off the site, beside or over the vacancy, rather than in it.", "RPBE": -1.03, "BEEF-vdW": -1.02}]}, {"quantity": "the energy at the outer site over that at the inner, in eV", "methods_and_checks": ["Plane-wave PAW DFT in VASP 6.6.1, with its usual datasets at 450 eV. rev-vdW-DF2 made the structures, from the proposals of the learned potential PET-MAD. RPBE, BEEF-vdW and r²SCAN+rVV10 are single points on those, with all lengths scaled to each one's own lattice. The face is an ideal one, in a small cell with no other defect, and energies are electronic unless they say otherwise. The outer site is that element's outermost, and the inner one the deepest that was calculated on the same sublattice, each with its depth under the face's outermost atoms. B, C, N, O, P, S, the halogens, Ga, As, In and Sb are counted from their hydrides less H2, H from H2, Mn from its free atom, and the rest from their solids. Our check against measurements, mostly quoted ones, had only lone atoms in pure metals, with no halogen and only two on a lattice site. It added the interstitials' zero-point energies. For the deepest H's energy against the enthalpy of solution in the bulk, in 14 cases (H), rev-vdW-DF2 was off by a mean 0.11 eV (24% of their mean size), and by 21% in the changes between them, which met our mark. The first figure is 42% in RPBE, 52% in BEEF-vdW and 23% in r²SCAN+rVV10. For the face's state against the deepest, beside the enthalpy of segregation, in 15 cases (C, S, Si and H), rev-vdW-DF2 was off by a mean 0.29 eV (23% of their mean size), and by 56% in the changes between them, which missed our mark. The first figure is 25% in RPBE, 25% in BEEF-vdW and 30% in r²SCAN+rVV10. Those on a lattice site were off by 0.70 eV (50%) and 0.75 eV (79%), against measurements that we had marked beforehand as weak."], "members": [{"member": "H", "note": "At 0.0 Å the guest lies 2.2 Å off the site, at the side of the vacancy, whose own cost these energies include. At 4.7 Å the guest lies 1.7 Å off the site, at the side of the vacancy, whose own cost these energies include. The state at 0.0 Å isn't the lowest that was found. A structure with the guest over 2.4 Å from the site lies 0.09 eV lower, in rev-vdW-DF2 on the structures' mesh, and such structures weren't sought for themselves.", "rev-vdW-DF2": -0.94, "RPBE": -0.97, "r²SCAN+rVV10": -1.04}, {"member": "B", "note": "At 0.0 Å the guest lies 0.9 Å off the site, beside or over the vacancy, rather than in it. At 4.7 Å the guest lies 1.2 Å off the site, beside or over the vacancy, rather than in it. The state at 2.3 Å isn't the lowest that was found. A structure with one of the film's atoms moved by over 1.5 Å lies 0.54 eV lower, in rev-vdW-DF2 on the structures' mesh, and such structures weren't sought for themselves. The state at 4.7 Å may be a magnet, as its test with spin gave no usable energy.", "rev-vdW-DF2": -0.61, "r²SCAN+rVV10": -0.61}, {"member": "C", "note": "At 0.0 Å the guest lies 2.1 Å off the site, beside or over the vacancy, rather than in it. At 4.7 Å the guest lies 1.4 Å off the site, beside or over the vacancy, rather than in it. The state at 2.3 Å has a whole plane of the film shifted sideways by 0.3 Å, so its energy may depend on the slab's size. The state at 2.3 Å isn't the lowest that was found. A structure with one of the film's atoms moved by over 1.5 Å lies 0.66 eV lower, in rev-vdW-DF2 on the structures' mesh, and such structures weren't sought for themselves.", "BEEF-vdW": -0.76}, {"member": "N", "note": "At 0.0 Å the guest lies 1.7 Å off the site, beside or over the vacancy, rather than in it. At 4.7 Å the guest lies 1.7 Å off the site, beside or over the vacancy, rather than in it. The state at 2.3 Å isn't the lowest that was found. A structure with one of the film's atoms moved by over 1.5 Å lies 0.61 eV lower, in rev-vdW-DF2 on the structures' mesh, and such structures weren't sought for themselves. The state at 4.7 Å isn't the lowest that was found. A structure with one of the film's atoms moved by over 1.5 Å lies 0.09 eV lower, in rev-vdW-DF2 on the structures' mesh, and such structures weren't sought for themselves."}, {"member": "O", "note": "At 0.0 Å the guest lies 1.9 Å off the site, beside or over the vacancy, rather than in it. At 4.7 Å the guest lies 1.9 Å off the site, beside or over the vacancy, rather than in it. The state at 0.0 Å isn't the lowest that was found. A structure with the guest over 2.4 Å from the site lies 0.52 eV lower, in rev-vdW-DF2 on the structures' mesh, and such structures weren't sought for themselves. The state at 2.3 Å isn't the lowest that was found. A structure with the guest over 2.4 Å from the site lies 0.29 eV lower, in rev-vdW-DF2 on the structures' mesh, and such structures weren't sought for themselves.", "BEEF-vdW": -0.4}, {"member": "F", "note": "At 0.0 Å the guest lies 2.4 Å off the site, beside or over the vacancy, rather than in it. At 4.7 Å the guest lies 2.0 Å off the site, beside or over the vacancy, rather than in it. The state at 0.0 Å isn't the lowest that was found. A structure with the guest over 2.4 Å from the site lies 0.04 eV lower, in rev-vdW-DF2 on the structures' mesh, and such structures weren't sought for themselves.", "rev-vdW-DF2": -1.61, "RPBE": -1.74, "BEEF-vdW": -1.77, "r²SCAN+rVV10": -1.71}, {"member": "Mg", "note": "The state at 0.0 Å may be a magnet, as its test with spin gave no usable energy.", "rev-vdW-DF2": -0.3, "RPBE": -0.26, "BEEF-vdW": -0.3}, {"member": "Si", "RPBE": -0.3, "BEEF-vdW": -0.3}, {"member": "P", "rev-vdW-DF2": -0.61}, {"member": "S", "note": "At 4.7 Å the guest lies 1.0 Å off the site, beside or over the vacancy, rather than in it. The state at 0.0 Å isn't the lowest that was found. A structure with the guest over 2.4 Å from the site lies 0.71 eV lower, in rev-vdW-DF2 on the structures' mesh, and such structures weren't sought for themselves. The state at 2.3 Å isn't the lowest that was found. A structure with the guest over 2.4 Å from the site lies 1.25 eV lower, in rev-vdW-DF2 on the structures' mesh, and such structures weren't sought for themselves.", "rev-vdW-DF2": -1.1, "RPBE": -1.2, "BEEF-vdW": -1.24, "r²SCAN+rVV10": -1.2}, {"member": "Sc", "note": "The state at 0.0 Å may be a magnet, as its test with spin gave no usable energy.", "rev-vdW-DF2": 0.12, "RPBE": 0.06, "BEEF-vdW": 0.05, "r²SCAN+rVV10": -0.02}, {"member": "Ti", "rev-vdW-DF2": 0.6, "BEEF-vdW": 0.49}, {"member": "Ni", "rev-vdW-DF2": -0.03, "RPBE": -0.07, "BEEF-vdW": -0.08, "r²SCAN+rVV10": 0.0}, {"member": "Cu", "rev-vdW-DF2": -0.02, "RPBE": -0.06, "BEEF-vdW": -0.09, "r²SCAN+rVV10": -0.01}, {"member": "Zn", "note": "The state at 2.3 Å may be a magnet, as its test with spin gave no usable energy.", "RPBE": -0.26, "BEEF-vdW": -0.3, "r²SCAN+rVV10": -0.18}, {"member": "Ga", "note": "The state at 0.0 Å may be a magnet, as its test with spin gave no usable energy.", "RPBE": -0.37, "r²SCAN+rVV10": -0.33}, {"member": "Ge", "note": "The state at 4.7 Å wasn't fully relaxed, and has a force of 0.04 eV/Å. The state at 4.7 Å may be a magnet, as its test with spin gave no usable energy.", "rev-vdW-DF2": -0.4, "RPBE": -0.46, "BEEF-vdW": -0.5}, {"member": "As", "note": "The state at 2.3 Å isn't the lowest that was found. A structure with the guest over 2.4 Å from the site lies 0.16 eV lower, in rev-vdW-DF2 on the structures' mesh, and such structures weren't sought for themselves.", "BEEF-vdW": -0.87, "r²SCAN+rVV10": -0.87}, {"member": "Zr", "rev-vdW-DF2": 0.4, "r²SCAN+rVV10": 0.3}, {"member": "Nb", "note": "At 0.0 Å the guest lies 1.0 Å off the site, beside or over the vacancy, rather than in it.", "rev-vdW-DF2": 0.61, "RPBE": 0.49, "BEEF-vdW": 0.49}, {"member": "Mo", "note": "At 0.0 Å the guest lies 1.0 Å off the site, beside or over the vacancy, rather than in it. The state at 0.0 Å may be a magnet, as its test with spin gave no usable energy.", "r²SCAN+rVV10": 0.49}, {"member": "Ru", "note": "At 0.0 Å the guest lies 0.9 Å off the site, beside or over the vacancy, rather than in it. The state at 0.0 Å may be a magnet, as its test with spin gave no usable energy.", "rev-vdW-DF2": 0.18, "RPBE": 0.09, "BEEF-vdW": 0.09}, {"member": "Rh", "note": "At 0.0 Å the guest lies 1.0 Å off the site, beside or over the vacancy, rather than in it.", "rev-vdW-DF2": 0.13, "RPBE": 0.0, "BEEF-vdW": 0.01}, {"member": "Pd", "note": "At 0.0 Å the guest lies 0.9 Å off the site, beside or over the vacancy, rather than in it.", "rev-vdW-DF2": 0.06, "RPBE": -0.06, "BEEF-vdW": -0.06, "r²SCAN+rVV10": 0.0}, {"member": "Ag", "RPBE": -0.37, "BEEF-vdW": -0.4, "r²SCAN+rVV10": -0.26}, {"member": "In", "RPBE": -0.83, "BEEF-vdW": -0.88}, {"member": "Sn", "RPBE": -0.97, "BEEF-vdW": -1.04, "r²SCAN+rVV10": -1.0}, {"member": "Sb", "rev-vdW-DF2": -1.21, "RPBE": -1.28, "BEEF-vdW": -1.31, "r²SCAN+rVV10": -1.41}, {"member": "Hf", "note": "The state at 0.0 Å may be a magnet, as its test with spin gave no usable energy.", "rev-vdW-DF2": 0.61}, {"member": "Ta", "BEEF-vdW": 0.66}, {"member": "W", "BEEF-vdW": 0.49}, {"member": "Ir", "note": "At 0.0 Å the guest lies 0.9 Å off the site, beside or over the vacancy, rather than in it. The state at 0.0 Å may be a magnet, as its test with spin gave no usable energy.", "rev-vdW-DF2": 0.02, "RPBE": -0.09, "BEEF-vdW": -0.08, "r²SCAN+rVV10": 0.05}, {"member": "Pt", "note": "At 0.0 Å the guest lies 0.9 Å off the site, beside or over the vacancy, rather than in it.", "rev-vdW-DF2": -0.03, "RPBE": -0.16, "r²SCAN+rVV10": -0.08}]}]}